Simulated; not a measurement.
{"material": "amorphous Hf₇₉Ti₂₁ oxide", "nominal_atomic_percent": {"Hf": 26.33, "O": 66.67, "Ti": 7.0}, "how_its_cells_were_made": "The learned potential PET-MAD-S 1.6 cooled 6 melts of about 100 atoms (starting temperature 4100 to 4400 K) at 91 to 97 K/ps, with its pressure corrected to DFT's, to 45% of their starting temperature, and then to 300 K in a few ps. VASP, in r²SCAN+rVV10 without spin, then relaxed each glass's atoms and volume at 0 K. Springs kept the hot anions from pairing. So fast a quench leaves more disorder than a real glass has, and the composition may really crystallise or unmix.", "cell": "Number 2 of 6. One cell's values scatter about the glass's.", "atoms_in_the_cell": {"Hf": 26, "O": 66, "Ti": 7}, "structure": {"method": "A learned potential's quench, last relaxed in r²SCAN+rVV10 by our DFT code.", "cubic_cell_side_angstrom": 10.62, "positions_angstrom": {"Hf": [[0.7, 4.82, 9.41], [8.95, 9.19, 9.19], [3.36, 2.08, 3.78], [5.98, 5.51, 8.48], [8.51, 6.44, 0.62], [9.98, 1.42, 4.44], [5.24, 0.96, 1.21], [1.69, 2.13, 6.98], [2.37, 5.3, 4.81], [1.19, 0.73, 1.83], [10.04, 3.99, 2.12], [5.62, 8.28, 0.31], [3.98, 3.71, 10.14], [6.88, 5.03, 5.45], [5.91, 4.81, 2.33], [7.94, 7.96, 6.39], [3.46, 7.31, 7.98], [4.93, 2.4, 7.24], [8.4, 10.36, 1.78], [3.12, 0.16, 9.37], [5.74, 10.06, 6.79], [6.32, 8.11, 3.29], [7.36, 3.13, 10.47], [10.52, 1.39, 9.59], [9.82, 7.29, 3.87], [0.25, 7.27, 7.28]], "O": [[4.81, 10.0, 10.53], [2.88, 6.6, 3.3], [9.68, 3.45, 4.06], [2.9, 9.58, 4.06], [2.13, 4.28, 0.16], [0.4, 6.03, 5.15], [4.1, 1.7, 10.3], [5.83, 3.48, 9.11], [8.41, 6.39, 5.07], [9.64, 10.44, 0.15], [10.25, 2.41, 6.45], [3.25, 2.92, 8.22], [3.68, 4.03, 3.55], [4.01, 5.38, 8.88], [1.97, 6.93, 0.91], [1.19, 4.68, 2.69], [5.9, 6.15, 3.95], [1.86, 8.34, 6.59], [1.33, 1.94, 3.49], [5.66, 1.14, 5.61], [5.52, 3.14, 1.07], [8.98, 7.42, 8.04], [7.42, 5.36, 9.86], [0.83, 0.38, 5.52], [1.39, 3.8, 5.71], [4.53, 8.56, 6.93], [10.4, 2.27, 1.09], [1.47, 0.59, 8.18], [6.76, 1.5, 7.77], [5.33, 1.46, 3.2], [8.29, 3.89, 6.44], [6.4, 9.79, 2.02], [9.94, 4.93, 0.15], [5.32, 7.36, 9.23], [2.8, 8.75, 9.4], [8.12, 1.26, 3.1], [1.49, 6.65, 8.88], [4.5, 8.21, 2.14], [5.52, 4.25, 6.67], [10.02, 7.69, 0.08], [1.7, 9.34, 1.29], [3.11, 6.07, 6.39], [8.26, 1.18, 5.56], [7.33, 9.35, 7.77], [8.37, 8.49, 2.96], [8.83, 2.69, 9.19], [1.62, 0.94, 10.54], [4.34, 5.29, 1.11], [6.62, 6.52, 6.88], [0.29, 8.86, 8.74], [9.88, 8.46, 5.73], [9.44, 6.02, 2.41], [0.76, 3.01, 8.7], [0.91, 8.26, 3.63], [3.23, 0.97, 2.06], [7.83, 4.22, 1.56], [9.32, 0.41, 8.2], [6.61, 3.61, 3.99], [7.63, 8.48, 10.62], [6.65, 6.72, 1.61], [6.59, 8.95, 5.13], [10.21, 10.61, 2.92], [4.34, 0.46, 7.83], [3.35, 2.03, 5.79], [10.45, 5.24, 7.53], [7.24, 1.2, 0.55]], "Ti": [[2.57, 5.46, 1.73], [1.4, 9.33, 5.15], [2.67, 8.38, 2.65], [6.8, 1.78, 4.29], [8.45, 1.88, 7.38], [10.13, 4.29, 5.92], [1.18, 8.21, 10.34]]}}, "density": {"method": "The volume that VASP's r²SCAN+rVV10 gave after the learned potential's quench.", "known_error": "It was 4% from the measured density (root mean square) in 45 oxide glasses and dense films.", "g_per_cm3": 8.36}, "thermal_conductivity": {"method": "Calculated by the harmonic theory of Allen and Feldman, in r²SCAN+rVV10 without spin, by our plane-wave PAW DFT code. That relaxed the cell's atoms again at its volume, to 0.003 eV/Å, and found its force constants by perturbation theory, at 500 eV and Γ. They were interpolated to 4×4×4 wavevectors, with the long-ranged forces of the Born charges. A mode's diffusivity sums its couplings to the others by the heat flux, and we gave that sum's delta function a Gaussian's standard deviation of 1.2 meV, which is four spacings of the lower half of the modes. The modes have Bose–Einstein statistics, and the structure is frozen at every temperature. Anharmonicity, the long free paths of sound waves, any electrons' heat and a film's interfaces are left out.", "known_error": "It usually reads low, and it failed its check on films. For about 55 bulk oxide glasses at room temperature, it gave a median 0.8 of the measured value, and 0.65 to 1.1 for eight in ten. About a quarter of those were measured as diffusivities, which we multiplied by our own heat capacities. For 19 oxide and nitride films the median was 0.8 too, but that range was 0.5 to 1.6, and it predicted the changes between one laboratory's films no better than assuming none. In–Zn and In–Ga–Zn oxides read 0.45 to 0.75, and no oxide of Hf or Zr could be checked. Other temperatures are nearly unchecked, and the cold values can be much lower still, as Si₃N₄'s was at 100 K.", "cautions": ["Some of these results are doubtful; see the notes after them."], "at_300_k_w_per_m_k": 0.888, "along_x_y_and_z_at_300_k_w_per_m_k": [0.887, 0.875, 0.903], "by_temperature_w_per_m_k": {"100 K": 0.411, "150 K": 0.584, "200 K": 0.718, "250 K": 0.817, "300 K": 0.888, "400 K": 0.979, "500 K": 1.03, "600 K": 1.06}, "notes_on_the_results": {"cautions": ["In this cell, the Bragg reflections are near or over our limit for a glass, so there may be some crystalline order."]}}, "dielectric_response": {"method": "Perturbation theory in r²SCAN+rVV10 by our DFT code, on a shifted 2×2×2 mesh, with the ions' part from the harmonic modes at Γ. One soft mode can dominate that part in a cell.", "known_error": "These weren't themselves checked against measurements. In 356 oxide cells both constants were a median 2% above those of a method in VASP, whose static constant erred by about 25% against measured oxides. That one was 1.6 to 1.8 times too high for five of nine films with much La or Zr, and only 0.4 to 0.6 of the four highest measured constants, those of Nb₂O₅, SrTa₂O₆, LaLuO₃ and a bismuth borate.", "electronic_dielectric_constant": 4.63, "static_dielectric_constant": 21.7, "mean_born_charges_e": {"Hf": 5.13, "O": -2.56, "Ti": 5.04}}, "run_times": ["r²SCAN+rVV10 relaxation, perturbation theory with a field and Allen–Feldman sums in our DFT code (99 atoms): 793 s on 16 vCPUs (AMD EPYC)."]}